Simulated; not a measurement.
{"formula": "HgZnSe2", "space_group": "Pmn2_1", "property": "relaxed structure and formation energy", "method": {"name": "r²SCAN+rVV10", "program": "dft", "known_error": "On compounds with a large volume per atom in our tests, it missed measured formation enthalpies by 0.06 eV per atom and volumes by 1.7% on average. Its competing phases and elements may have used one too. Put on one zero, their energies agreed within 0.13 meV per atom in nine of ten, but about one magnetic run in fifty ended in another state."}, "notes": ["A learned potential took the relaxation's first steps, and DFT finished it. No distortion of lower symmetry was looked for, except any that an order of spins or orbitals brings, so the crystal may be unstable against one.", "The values with spin–orbit coupling rest on a further run, with no atom moved. All the others leave it out.", "The hull is built from a list of measured and predicted phases of these elements, in the same method. Most of those were relaxed by a learned potential and then loosely by DFT, which in a few left the potential's cell as it was.", "A label such as Se1 counts that element's sites, in the structure's order.", "The formation energy is relative to solid Hg, hcp Zn and trigonal Se."], "caution": "Some of these results are doubtful; see the notes after them.", "structure": {"cell": {"a": 4.133, "b": 8.349, "c": 5.893}, "sites": [["Hg", "2a", 0, 0.1431, 0], ["Zn", "2a", 0, 0.6184, 0.0017], ["Se", "2a", 0, 0.3952, 0.7301], ["Se", "2a", 0, 0.864, 0.7813]], "relaxed_in": "r²SCAN+rVV10", "before_relaxation": {"source": "a calculated one from the Alexandria database", "space_group": "Pmn2_1", "cell": {"a": 4.213, "b": 8.494, "c": 6.01}, "sites": [["Hg", "2a", 0, 0.1392, 0], ["Zn", "2a", 0, 0.6164, 0.0011], ["Se", "2a", 0, 0.393, 0.7305], ["Se", "2a", 0, 0.862, 0.779]]}}, "values": {"formation_energy_eV_per_atom": -0.517, "energy_above_hull_meV_per_atom": 24, "cohesive_energy_eV_per_atom": 2.47, "band_gap_eV": 0.34, "gap_is_direct": true, "least_direct_gap_eV": 0.34, "density_g_per_cm3": 6.92, "volume_Å3_per_atom": 25.42, "magnetic_order": "none", "formation_energy_with_spin_orbit_eV_per_atom": -0.523, "band_gap_with_spin_orbit_eV": 0.28, "least_direct_gap_with_spin_orbit_eV": 0.28, "dimensions_of_bonding": 3, "is_polar": true, "nearest_neighbours_Å": {"Zn–Se": 2.43, "Hg–Se": 2.64}, "neighbours": {"Hg": "4 Se (1 at 2.64, 2 at 2.65 and 1 at 2.66 Å) [HgSe₄ tetrahedron, angles 102 to 114°]", "Zn": "4 Se (1 at 2.43, 1 at 2.46 and 2 at 2.47 Å) [ZnSe₄ tetrahedron, angles 107 to 114°]", "Se1": "3 Zn (1 at 2.46 and 2 at 2.47 Å) and 1 Hg at 2.64 Å", "Se2": "1 Zn at 2.43 Å and 3 Hg (2 at 2.65 and 1 at 2.66 Å)"}, "shortest_distances_of_other_pairs_Å": {"Hg–Zn": 3.97}, "lowest_mixture_of_other_formulas": [{"formula": "HgSe", "space_group": "P3_221", "share_of_atoms": 0.5, "formation_energy_eV_per_atom": -0.254, "structure_is_from": "the Materials Project"}, {"formula": "ZnSe", "space_group": "F-43m", "share_of_atoms": 0.5, "formation_energy_eV_per_atom": -0.828, "structure_is_from": "the Materials Project"}], "energy_above_that_mixture_meV_per_atom": 24}, "notes_on_the_results": {"notes": ["With a gap as narrow as this crystal's, r²SCAN+rVV10 can put the wrong valley lowest, as it does in Ge.", "Through its 4 Se, Hg shares corners with 6 Hg (Hg–Se–Hg 102 to 109°) and 6 Zn. Through its 4 Se, Zn shares corners with 6 Hg and 6 Zn (Zn–Se–Zn 113 to 114°).", "Another structure of this formula, one from Alexandria in space group I-42d, lies 7 meV per atom below the crystal. That structure has a formation energy of −0.524 eV per atom and 25.4 Å³ per atom, and is listed with 8 atoms in its primitive cell. On its own mesh of k-points, that structure's gap is 0.4 eV in r²SCAN+rVV10 (a full calculation, which looks between those k-points, may find it up to 1 eV narrower, or closed).", "The HgSe in the mixture lies 24 meV per atom below its usual form, which is in space group F-43m (COD 9000047).", "No moments survive from a start with parallel spins.", "The band gap is direct, at Γ.", "Spin–orbit coupling changes the gap by at most a third, and on average narrows the direct gaps by under a third of the least one, so the bands are taken not to be inverted by it.", "In r²SCAN+rVV10, a gap as narrow as this crystal's is often half the real one, or less."]}, "run_times": {"relaxation_and_ground_state": ["The learned potential PET-MAD, first guess at the structure, which DFT may not use (8 atoms): 13 s on 4 vCPUs (AMD EPYC).", "r²SCAN+rVV10 single point, 6 runs (8 atoms): from 7 s (60 k-points) to 26 s (256 k-points) on 4 vCPUs (AMD EPYC), summing to 93 s.", "r²SCAN+rVV10 relaxation (8 atoms, 96 k-points, 5 steps): 10 s on 16 vCPUs (AMD EPYC).", "r²SCAN+rVV10 single point with band energies (8 atoms, 108 k-points, bands at 138 k-points): 17 s on 16 vCPUs (AMD EPYC).", "r²SCAN+rVV10 single point with band energies, 2 runs (8 atoms, 108 k-points, bands at 4 k-points): 11 to 12 s each on 4 vCPUs (AMD EPYC).", "r²SCAN+rVV10+SOC single point with band energies, 2 runs (8 atoms, 60 k-points): 17 s (bands at 12 k-points) and 19 s (with a search for the band edges over many further k-points) on 16 vCPUs (AMD EPYC).", "Together these used 25 vCPU-minutes."]}}